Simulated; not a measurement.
{"formula": "Sc3RuRh2Ga3", "space_group": "P-62m", "property": "Bader charges", "method": {"name": "r²SCAN, with Bader's analysis of the density", "program": "our DFT code", "known_error": "In our tests on over 100 crystals, our DFT code's and VASP's mean charges of an element differed by 0.01 e in the median, and by about 0.3 e at most, in perchlorates, where our DFT code's match a calculation with all the electrons."}, "notes": ["A Bader charge is not an oxidation state: in a salt it's usually smaller, and in an alloy it also counts how the atoms share the space.", "Our own script averages the atoms' charges, and gives any maximum of the density on a bond between two like atoms of a non-metal or metalloid to those atoms.", "Electrons between the atoms, as in an electride, count as an atom's unless the density has a maximum there."], "values": {"mean_charges_e": {"Sc": 1.56, "Ru": -1.13, "Rh": -1.56, "Ga": -0.15}, "mean_basin_volumes_Å3": {"Sc": 10.6, "Ru": 20.5, "Rh": 23.1, "Ga": 16.6}}, "structure": {"cell": {"a": 7.268, "c": 3.244}, "sites": [["Sc", "3f", 0.3895, 0, 0], ["Ru", "1a", 0, 0, 0], ["Rh", "2d", "1/3", "2/3", 0.5], ["Ga", "3g", 0.724, 0, 0.5]], "relaxed_in": "r²SCAN", "starting_structure": "a calculated one from the Open Quantum Materials Database"}, "ground_state": {"method": "r²SCAN", "program": "our DFT code", "energy_above_hull_meV_per_atom": 41, "magnetic_order": "none"}, "run_times": {"this_property": ["Our DFT code, r²SCAN single point with Bader charges (9 atoms, 735 k-points): 58 s on 4 vCPUs (Intel Xeon)."]}}